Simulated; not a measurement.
{"material": "amorphous Sn₆₃Zn₃₇ oxide", "family": "amorphous oxide semiconductors", "design": {"base": "Zn", "second": "Sn", "second_percent": 63, "third": null, "third_percent": 0, "fourth": null, "fourth_percent": 0}, "nominal_atomic_percent": {"O": 61.98, "Sn": 23.95, "Zn": 14.07}, "method": "One cell of this glass, which learned potentials quenched from the melt and DFT then relaxed. One cell's values scatter about the glass's. Springs kept the hot anions from pairing. So fast a quench leaves more disorder than a real glass has, and the composition may really crystallise or unmix. VASP then calculated the cells in r²SCAN+rVV10 at one k-point, without spin. A cell counts as relaxed if no force is over 0.15 eV/Å. A learned potential proposes how the ions follow a strain or a field, and directions in which it slides are pinned. That can leave one cell's modulus a fifth too high. The moduli are Voigt's averages, an upper bound. Neighbours are counted within 1.32 times the cation's usual distance to its three nearest anions, and their means are over the cations. The mean bond length averages each kind of bond's median. The formation energy is from the elements' crystals and molecules, whose runs had their own cutoff and k-meshes, with no correction. The electrons' responses are plain r²SCAN's. ε∞ is from our DFT code, by perturbation theory on a 3×3×3 mesh, with the cells as VASP had relaxed them. The ions' part of κ is VASP's, with Born charges from a finite field at one k-point. The spectrum is VASP's, of independent electrons on a 3×3×3 mesh, with the empty bands raised by HSE06's shift. Tauc's line is fitted where α is 30,000 to 200,000 per cm, and no gap is given where it ends well below the cells' lowest transitions. The index is at 633 nm, from our DFT code's ε∞, with that spectrum's dispersion.", "check_against_measurements": {"summary": "Against measurements on dense films and bulk glasses of oxides and oxynitrides, this method's mean error, and its root-mean-square error in a change, were: density 1% low and 5% (45 cases); Young's modulus 18% low and 21% (29 cases); index 1% high and 3% (34 cases); dielectric constant κ 3% low and 37% (76 cases); Tauc gap 13% low and 23% (31 cases, and 1 with no value). Over amorphous materials of all sorts, they were 1% high and 2% for 50 bond lengths, and 1% high and 13% for 53 coordination numbers. No formation energy or thermal conductivity was compared. Those cases had ε∞ from VASP's finite field at one k-point, so the index and κ with our DFT code's ε∞ haven't been compared with measurements.", "properties": {"density": {"bar": "met", "least_change_taken_as_resolved": "12%"}, "Young's modulus": {"bar": "missed, with an error in a change of 21% (23% among films), against a bar of 11% and 64% for predicting no change", "least_change_taken_as_resolved": "26%"}, "refractive index": {"bar": "missed, with an error in a change of 4.1% among films, against a bar of 3.5% and 19% for predicting no change", "least_change_taken_as_resolved": "7%"}, "dielectric constant κ": {"bar": "missed, with an error in a change of 37% (45% among films), against a bar of 15% and 90% for predicting no change", "least_change_taken_as_resolved": "57%"}, "mean bond length": {"bar": "missed, with an error in a change of 2.7% among films, against a bar of 2% and 22% for predicting no change", "least_change_taken_as_resolved": "4%"}, "mean coordination number": {"bar": "missed, with an error in a change of 13% (15% among films), against a bar of 10% and 69% for predicting no change", "least_change_taken_as_resolved": "17%"}}}, "atoms_in_the_cell": {"O": 62, "Sn": 24, "Zn": 14}, "density_g_per_cm3": 6.289, "youngs_modulus_gpa": 122.196, "mean_coordination": 5.395, "mean_bond_length_angstrom": 2.049, "formation_energy_ev_per_atom": -1.708, "static_dielectric_constant": 16.322, "refractive_index": 2.12, "bulk_modulus_gpa": 97.545, "shear_modulus_gpa": 47.318, "electronic_dielectric_constant": 4.259, "hse06_gap_between_levels_at_gamma_ev": 2.361, "failures": [], "structure_from_the_learned_potential": {"cubic_cell_side_angstrom": 10.836, "positions_angstrom": {"O": [[6.645, 6.56, 10.041], [2.138, 5.875, 5.928], [7.82, 5.005, 1.088], [2.389, 7.76, 8.875], [2.585, 4.758, 8.376], [4.187, 1.582, 4.114], [6.84, 9.198, 5.89], [9.376, 7.756, 4.575], [10.647, 9.57, 2.496], [7.555, 9.483, 9.932], [6.678, 7.445, 3.115], [5.344, 10.125, 3.435], [8.028, 4.15, 8.0], [6.091, 0.731, 9.123], [9.253, 2.553, 2.733], [6.748, 6.311, 5.598], [3.295, 0.668, 1.466], [1.695, 9.618, 0.537], [3.016, 2.148, 9.265], [4.657, 6.155, 7.368], [0.676, 1.134, 2.938], [0.393, 2.835, 8.188], [0.505, 7.291, 1.069], [9.912, 4.537, 5.56], [6.726, 1.741, 3.28], [10.183, 8.783, 9.457], [8.91, 1.018, 8.641], [3.701, 10.166, 9.532], [2.402, 3.743, 0.766], [5.34, 8.388, 0.835], [4.565, 4.25, 4.738], [5.251, 8.408, 8.611], [5.391, 5.568, 1.967], [4.116, 7.065, 3.897], [3.128, 0.271, 6.668], [7.113, 4.156, 3.927], [8.771, 7.539, 1.105], [1.13, 7.104, 3.871], [7.867, 7.318, 7.64], [5.206, 3.148, 7.011], [9.247, 0.205, 0.775], [0.799, 5.563, 9.853], [5.934, 0.734, 5.921], [5.247, 2.964, 1.593], [7.73, 2.732, 0.025], [1.445, 8.561, 6.478], [9.081, 5.861, 9.755], [5.376, 4.087, 9.829], [10.424, 6.659, 7.13], [10.531, 3.8, 0.496], [2.367, 3.102, 6.135], [8.401, 10.501, 4.077], [3.572, 6.26, 0.016], [2.782, 9.578, 3.991], [8.08, 2.166, 5.856], [1.347, 10.8, 8.616], [6.251, 0.216, 0.803], [4.146, 8.7, 6.209], [10.135, 5.583, 2.765], [0.892, 1.717, 0.088], [9.588, 10.138, 6.641], [1.463, 3.839, 3.435]], "Sn": [[7.888, 0.12, 6.018], [0.552, 5.282, 4.51], [2.63, 7.804, 5.02], [3.713, 4.494, 6.7], [8.47, 7.777, 9.443], [2.738, 9.475, 7.812], [5.724, 5.776, 3.999], [4.309, 10.56, 5.133], [7.383, 4.578, 9.829], [4.256, 4.492, 0.664], [10.168, 5.727, 0.589], [5.106, 0.977, 2.269], [5.558, 9.747, 10.114], [6.008, 2.628, 5.164], [7.318, 3.256, 2.011], [0.768, 2.803, 1.824], [7.802, 0.781, 10.279], [2.375, 0.498, 10.442], [9.561, 0.473, 2.727], [6.791, 6.923, 1.191], [5.994, 7.664, 6.89], [10.257, 7.647, 2.815], [1.397, 3.565, 9.746], [1.281, 6.31, 8.018]], "Zn": [[4.488, 6.667, 9.251], [7.673, 8.586, 4.268], [1.948, 1.73, 7.453], [10.558, 9.461, 0.392], [4.755, 8.476, 2.691], [2.811, 2.826, 4.335], [2.149, 7.627, 0.069], [8.675, 5.672, 6.826], [10.264, 8.387, 6.2], [9.341, 2.764, 7.903], [1.851, 10.334, 2.46], [5.0, 2.277, 8.777], [10.281, 10.497, 8.423], [8.936, 3.318, 4.524]]}}, "structure_relaxed_by_dft": {"cubic_cell_side_angstrom": 10.789, "positions_angstrom": {"O": [[6.597, 6.535, 9.987], [2.15, 5.845, 5.893], [7.805, 4.996, 1.073], [2.39, 7.717, 8.843], [2.56, 4.712, 8.345], [4.208, 1.559, 4.108], [6.811, 9.201, 5.928], [9.267, 7.72, 4.559], [10.559, 9.52, 2.508], [7.523, 9.454, 9.853], [6.665, 7.416, 3.115], [5.4, 10.062, 3.438], [7.944, 4.157, 7.907], [6.036, 0.718, 9.054], [9.251, 2.562, 2.677], [6.733, 6.247, 5.606], [3.288, 0.674, 1.482], [1.689, 9.564, 0.566], [2.986, 2.141, 9.252], [4.64, 6.126, 7.35], [0.66, 1.117, 2.954], [0.336, 2.781, 8.16], [0.468, 7.256, 1.079], [9.888, 4.497, 5.559], [6.75, 1.729, 3.245], [10.163, 8.753, 9.417], [8.756, 0.961, 8.426], [3.674, 10.119, 9.515], [2.364, 3.705, 0.784], [5.297, 8.36, 0.836], [4.554, 4.226, 4.709], [5.202, 8.386, 8.573], [5.382, 5.518, 1.955], [4.09, 7.002, 3.862], [3.161, 0.268, 6.646], [7.106, 4.146, 3.904], [8.7, 7.533, 1.07], [1.1, 7.089, 3.871], [7.852, 7.318, 7.617], [5.201, 3.14, 6.99], [9.181, 0.217, 0.766], [0.789, 5.536, 9.829], [5.962, 0.768, 5.93], [5.23, 2.943, 1.588], [7.695, 2.721, 10.768], [1.46, 8.539, 6.445], [9.047, 5.819, 9.691], [5.334, 4.065, 9.791], [10.389, 6.613, 7.077], [10.458, 3.766, 0.468], [2.353, 3.077, 6.093], [8.375, 10.523, 4.155], [3.544, 6.234, 0.053], [2.842, 9.514, 3.937], [8.122, 2.197, 5.859], [1.355, 10.757, 8.581], [6.23, 0.214, 0.788], [4.156, 8.644, 6.167], [10.076, 5.525, 2.768], [0.849, 1.677, 0.11], [9.647, 10.093, 6.584], [1.456, 3.817, 3.424]], "Sn": [[7.907, 0.15, 6.162], [0.573, 5.255, 4.518], [2.631, 7.766, 4.993], [3.701, 4.468, 6.674], [8.456, 7.743, 9.424], [2.754, 9.432, 7.788], [5.718, 5.757, 3.982], [4.376, 10.505, 5.142], [7.337, 4.563, 9.744], [4.21, 4.454, 0.67], [10.093, 5.686, 0.595], [5.106, 0.964, 2.268], [5.529, 9.704, 10.072], [6.026, 2.638, 5.15], [7.297, 3.249, 1.975], [0.705, 2.783, 1.834], [7.761, 0.778, 10.184], [2.358, 0.495, 10.427], [9.491, 0.465, 2.735], [6.733, 6.902, 1.186], [5.985, 7.629, 6.879], [10.174, 7.594, 2.819], [1.352, 3.526, 9.711], [1.272, 6.273, 8.003]], "Zn": [[4.444, 6.639, 9.226], [7.589, 8.673, 4.228], [1.928, 1.708, 7.407], [10.502, 9.426, 0.411], [4.666, 8.464, 2.676], [2.828, 2.809, 4.29], [2.125, 7.593, 0.097], [8.596, 5.677, 6.724], [10.235, 8.336, 6.144], [9.26, 2.765, 7.683], [1.831, 10.295, 2.481], [4.953, 2.266, 8.743], [10.26, 10.464, 8.375], [8.932, 3.321, 4.464]]}}, "run_times": ["melt and quench on the learned potential PET-MAD-S 1.6 (100 atoms): 3,950 s on 16 vCPUs (AMD EPYC).", "r²SCAN response to a field in our DFT code, 4 runs (100 atoms): 28 to 31 s each on one H100."]}